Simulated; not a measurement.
{"formula": "BaFeSi4O10", "space_group": "P2_12_12", "property": "shifts of the vibrations at Γ with pressure", "method": {"name": "harmonic modes at Γ, from force constants by displacements in r²SCAN+U, in cells with 2% less and more volume, with the shape and atoms relaxed, in the same magnetic order", "program": "The DFT code, with our own scripts for the modes and their slopes", "known_error": "We haven't tested a magnet's slopes against measurement, but in 14 insulators without moments, half of 62 measured slopes, all under 10 cm⁻¹ per GPa, were met within 0.4."}, "notes": ["A Grüneisen parameter is −d ln ν/d ln V, and a slope is that times the frequency over the bulk modulus, both at zero pressure and 0 K.", "Under 50 cm⁻¹ neither a Grüneisen parameter nor a slope counts as a value, since a small error in the forces can change them much.", "In our tests, two codes' Grüneisen parameters differed by up to 0.15 for lines above 170 cm⁻¹, and mostly by up to 0.4 for those from 90 to 150, and none under 90 was compared. For a line near 90 cm⁻¹ that pressure softens fast, they were −5.9 and −4.4.", "Polar modes are taken at their transverse frequencies.", "The remaining notes are on the crystal's structure and ground state.", "In our tests on oxides, the gap in r²SCAN with a U missed measured ones by 0.5 eV on average, and was about as often too wide as too narrow.", "r²SCAN+U can choose the wrong magnetic order, or give one to a crystal that really has none."], "caution": "Some of these results are doubtful; see the notes after them.", "structure": {"cell": {"a": 7.416, "b": 7.564, "c": 8.084}, "sites": [["Ba", "2a", 0, 0, 0.0236], ["Fe", "2b", 0, 0.5, 0.81], ["Si", "4c", 0.1846, 0.2798, 0.3279], ["Si", "4c", 0.2426, 0.6844, 0.2948], ["O", "4c", 0.0274, 0.7194, 0.2731], ["O", "4c", 0.1499, 0.2762, 0.8528], ["O", "4c", 0.1923, 0.2552, 0.5263], ["O", "4c", 0.2259, 0.6266, 0.7769], ["O", "4c", 0.2251, 0.9705, 0.7194]], "relaxed_in": "r²SCAN+U (U = 2.5 eV on Fe)", "starting_structure": "a calculated one from the Materials Project"}, "values": {"highest_mode_slope_cm-1_per_GPa": 0.5, "highest_mode_gruneisen_parameter": 0.02, "least_gruneisen_parameter_of_modes_from_50_cm-1": null, "modes": [{"frequency_cm-1": 43, "symmetry": "B3", "allowed_in": "Raman and infrared", "gruneisen_parameter": null, "slope_cm-1_per_GPa": null, "kinetic_energy_and_motion": "Ba 61%, O 32%"}, {"frequency_cm-1": 44, "symmetry": "B2", "allowed_in": "Raman and infrared", "gruneisen_parameter": null, "slope_cm-1_per_GPa": null, "kinetic_energy_and_motion": "Ba 61%, O 32%"}, {"frequency_cm-1": 56, "symmetry": "B1", "allowed_in": "Raman and infrared", "gruneisen_parameter": null, "slope_cm-1_per_GPa": null, "kinetic_energy_and_motion": "O 75%"}, {"frequency_cm-1": 72, "symmetry": "A", "allowed_in": "Raman", "gruneisen_parameter": 6.8, "slope_cm-1_per_GPa": 8.9, "kinetic_energy_and_motion": "Ba 48%, O 38%"}, {"frequency_cm-1": 75, "symmetry": "B1", "allowed_in": "Raman and infrared", "gruneisen_parameter": null, "slope_cm-1_per_GPa": null, "kinetic_energy_and_motion": "O 99%"}, {"frequency_cm-1": 77, "symmetry": "B3", "allowed_in": "Raman and infrared", "gruneisen_parameter": 3.4, "slope_cm-1_per_GPa": 4.7, "kinetic_energy_and_motion": "O 70%, Si 26%"}, {"frequency_cm-1": 83, "symmetry": "B2", "allowed_in": "Raman and infrared", "gruneisen_parameter": 1.9, "slope_cm-1_per_GPa": 2.8, "kinetic_energy_and_motion": "O 58%, Si 20%, Ba 18%"}, {"frequency_cm-1": 87, "symmetry": "B3", "allowed_in": "Raman and infrared", "gruneisen_parameter": null, "slope_cm-1_per_GPa": null, "kinetic_energy_and_motion": "O 66%, Ba 21%"}, {"frequency_cm-1": 90, "symmetry": "B2", "allowed_in": "Raman and infrared", "gruneisen_parameter": null, "slope_cm-1_per_GPa": null, "kinetic_energy_and_motion": "O 74%"}, {"frequency_cm-1": 99, "symmetry": "A", "allowed_in": "Raman", "gruneisen_parameter": 0.6, "slope_cm-1_per_GPa": 1.1, "kinetic_energy_and_motion": "O 62%, Si 26%"}, {"frequency_cm-1": 113, "symmetry": "A", "allowed_in": "Raman", "gruneisen_parameter": 1.2, "slope_cm-1_per_GPa": 2.5, "kinetic_energy_and_motion": "Ba 43%, Fe 31%, O 21%"}, {"frequency_cm-1": 115, "symmetry": "B3", "allowed_in": "Raman and infrared", "gruneisen_parameter": 2.1, "slope_cm-1_per_GPa": 4.5, "kinetic_energy_and_motion": "Ba 81%"}, {"frequency_cm-1": 118, "symmetry": "B2", "allowed_in": "Raman and infrared", "gruneisen_parameter": 2.2, "slope_cm-1_per_GPa": 4.6, "kinetic_energy_and_motion": "Ba 77%"}, {"frequency_cm-1": 125, "symmetry": "B1", "allowed_in": "Raman and infrared", "gruneisen_parameter": 1.8, "slope_cm-1_per_GPa": 4.1, "kinetic_energy_and_motion": "Ba 51%, O 33%"}, {"frequency_cm-1": 127, "symmetry": "B2", "allowed_in": "Raman and infrared", "gruneisen_parameter": 1.5, "slope_cm-1_per_GPa": 3.4, "kinetic_energy_and_motion": "O 54%, Si 25%, Fe 21%"}, {"frequency_cm-1": 133, "symmetry": "B3", "allowed_in": "Raman and infrared", "gruneisen_parameter": 0.6, "slope_cm-1_per_GPa": 1.4, "kinetic_energy_and_motion": "O 48%, Fe 31%, Si 19%"}, {"frequency_cm-1": 134, "symmetry": "A", "allowed_in": "Raman", "gruneisen_parameter": 2.0, "slope_cm-1_per_GPa": 4.9, "kinetic_energy_and_motion": "O 69%, Fe 18%"}, {"frequency_cm-1": 146, "symmetry": "B1", "allowed_in": "Raman and infrared", "gruneisen_parameter": 1.0, "slope_cm-1_per_GPa": 2.7, "kinetic_energy_and_motion": "O 59%, Fe 31%"}, {"frequency_cm-1": 152, "symmetry": "A", "allowed_in": "Raman", "gruneisen_parameter": 3.3, "slope_cm-1_per_GPa": 9.1, "kinetic_energy_and_motion": "O 56%, Fe 31%"}, {"frequency_cm-1": 156, "symmetry": "B1", "allowed_in": "Raman and infrared", "gruneisen_parameter": 1.7, "slope_cm-1_per_GPa": 4.9, "kinetic_energy_and_motion": "O 54%, Fe 33%"}, {"frequency_cm-1": 190, "symmetry": "B1", "allowed_in": "Raman and infrared", "gruneisen_parameter": 0.38, "slope_cm-1_per_GPa": 1.3, "kinetic_energy_and_motion": "O 67%, Si 20%"}, {"frequency_cm-1": 208, "symmetry": "A", "allowed_in": "Raman", "gruneisen_parameter": 0.33, "slope_cm-1_per_GPa": 1.2, "kinetic_energy_and_motion": "O 58%, Si 42%"}, {"frequency_cm-1": 217, "symmetry": "B3", "allowed_in": "Raman and infrared", "gruneisen_parameter": -0.12, "slope_cm-1_per_GPa": -0.5, "kinetic_energy_and_motion": "O 45%, Fe 43%"}, {"frequency_cm-1": 218, "symmetry": "B2", "allowed_in": "Raman and infrared", "gruneisen_parameter": -0.14, "slope_cm-1_per_GPa": -0.5, "kinetic_energy_and_motion": "Fe 67%, O 24%"}, {"frequency_cm-1": 242, "symmetry": "A", "allowed_in": "Raman", "gruneisen_parameter": 0.5, "slope_cm-1_per_GPa": 2.2, "kinetic_energy_and_motion": "O 95%"}, {"frequency_cm-1": 252, "symmetry": "B3", "allowed_in": "Raman and infrared", "gruneisen_parameter": 0.6, "slope_cm-1_per_GPa": 2.7, "kinetic_energy_and_motion": "Fe 48%, O 43%"}, {"frequency_cm-1": 256, "symmetry": "B2", "allowed_in": "Raman and infrared", "gruneisen_parameter": 0.35, "slope_cm-1_per_GPa": 1.6, "kinetic_energy_and_motion": "O 59%, Fe 28%"}, {"frequency_cm-1": 269, "symmetry": "B2", "allowed_in": "Raman and infrared", "gruneisen_parameter": -0.43, "slope_cm-1_per_GPa": -2.1, "kinetic_energy_and_motion": "O 96%"}, {"frequency_cm-1": 281, "symmetry": "B3", "allowed_in": "Raman and infrared", "gruneisen_parameter": 0.21, "slope_cm-1_per_GPa": 1.1, "kinetic_energy_and_motion": "O 81%"}, {"frequency_cm-1": 286, "symmetry": "B2", "allowed_in": "Raman and infrared", "gruneisen_parameter": -0.38, "slope_cm-1_per_GPa": -1.9, "kinetic_energy_and_motion": "O 81%"}, {"frequency_cm-1": 288, "symmetry": "B3", "allowed_in": "Raman and infrared", "gruneisen_parameter": -0.29, "slope_cm-1_per_GPa": -1.5, "kinetic_energy_and_motion": "O 95%"}, {"frequency_cm-1": 293, "symmetry": "B2", "allowed_in": "Raman and infrared", "gruneisen_parameter": 0.56, "slope_cm-1_per_GPa": 3.0, "kinetic_energy_and_motion": "O 86%"}, {"frequency_cm-1": 302, "symmetry": "A", "allowed_in": "Raman", "gruneisen_parameter": -0.15, "slope_cm-1_per_GPa": -0.8, "kinetic_energy_and_motion": "O 91%"}, {"frequency_cm-1": 309, "symmetry": "B1", "allowed_in": "Raman and infrared", "gruneisen_parameter": 0.75, "slope_cm-1_per_GPa": 4.2, "kinetic_energy_and_motion": "O 87%"}, {"frequency_cm-1": 311, "symmetry": "B3", "allowed_in": "Raman and infrared", "gruneisen_parameter": 0.7, "slope_cm-1_per_GPa": 3.9, "kinetic_energy_and_motion": "O 83%, Si 16%"}, {"frequency_cm-1": 322, "symmetry": "A", "allowed_in": "Raman", "gruneisen_parameter": -0.25, "slope_cm-1_per_GPa": -1.4, "kinetic_energy_and_motion": "O 90%"}, {"frequency_cm-1": 325, "symmetry": "B1", "allowed_in": "Raman and infrared", "gruneisen_parameter": 0.25, "slope_cm-1_per_GPa": 1.4, "kinetic_energy_and_motion": "Si 51%, O 49%"}, {"frequency_cm-1": 333, "symmetry": "B3", "allowed_in": "Raman and infrared", "gruneisen_parameter": 0.58, "slope_cm-1_per_GPa": 3.5, "kinetic_energy_and_motion": "O 92%"}, {"frequency_cm-1": 336, "symmetry": "B2", "allowed_in": "Raman and infrared", "gruneisen_parameter": 0.47, "slope_cm-1_per_GPa": 2.9, "kinetic_energy_and_motion": "O 77%"}, {"frequency_cm-1": 349, "symmetry": "A", "allowed_in": "Raman", "gruneisen_parameter": -0.24, "slope_cm-1_per_GPa": -1.5, "kinetic_energy_and_motion": "O 69%, Si 30%"}, {"frequency_cm-1": 363, "symmetry": "B1", "allowed_in": "Raman and infrared", "gruneisen_parameter": 0.37, "slope_cm-1_per_GPa": 2.4, "kinetic_energy_and_motion": "O 56%, Si 44%"}, {"frequency_cm-1": 365, "symmetry": "B2", "allowed_in": "Raman and infrared", "gruneisen_parameter": 0.6, "slope_cm-1_per_GPa": 4.0, "kinetic_energy_and_motion": "O 86%"}, {"frequency_cm-1": 367, "symmetry": "B3", "allowed_in": "Raman and infrared", "gruneisen_parameter": 0.02, "slope_cm-1_per_GPa": 0.1, "kinetic_energy_and_motion": "O 78%"}, {"frequency_cm-1": 372, "symmetry": "A", "allowed_in": "Raman", "gruneisen_parameter": 0.24, "slope_cm-1_per_GPa": 1.6, "kinetic_energy_and_motion": "O 84%, Si 16%"}, {"frequency_cm-1": 382, "symmetry": "B1", "allowed_in": "Raman and infrared", "gruneisen_parameter": 0.09, "slope_cm-1_per_GPa": 0.6, "kinetic_energy_and_motion": "O 89%"}, {"frequency_cm-1": 398, "symmetry": "B3", "allowed_in": "Raman and infrared", "gruneisen_parameter": 0.44, "slope_cm-1_per_GPa": 3.1, "kinetic_energy_and_motion": "O 85%"}, {"frequency_cm-1": 413, "symmetry": "A", "allowed_in": "Raman", "gruneisen_parameter": 0.36, "slope_cm-1_per_GPa": 2.7, "kinetic_energy_and_motion": "O 77%, Si 23%"}, {"frequency_cm-1": 415, "symmetry": "B1", "allowed_in": "Raman and infrared", "gruneisen_parameter": 0.29, "slope_cm-1_per_GPa": 2.2, "kinetic_energy_and_motion": "O 97%"}, {"frequency_cm-1": 416, "symmetry": "B2", "allowed_in": "Raman and infrared", "gruneisen_parameter": 0.44, "slope_cm-1_per_GPa": 3.4, "kinetic_energy_and_motion": "O 82%"}, {"frequency_cm-1": 416, "symmetry": "A", "allowed_in": "Raman", "gruneisen_parameter": 0.35, "slope_cm-1_per_GPa": 2.6, "kinetic_energy_and_motion": "O 62%, Si 38%"}, {"frequency_cm-1": 425, "symmetry": "A", "allowed_in": "Raman", "gruneisen_parameter": 1.01, "slope_cm-1_per_GPa": 7.8, "kinetic_energy_and_motion": "O 71%, Si 29%"}, {"frequency_cm-1": 432, "symmetry": "B3", "allowed_in": "Raman and infrared", "gruneisen_parameter": 0.53, "slope_cm-1_per_GPa": 4.2, "kinetic_energy_and_motion": "O 65%, Si 31%"}, {"frequency_cm-1": 433, "symmetry": "B2", "allowed_in": "Raman and infrared", "gruneisen_parameter": 0.44, "slope_cm-1_per_GPa": 3.4, "kinetic_energy_and_motion": "O 77%, Si 23%"}, {"frequency_cm-1": 434, "symmetry": "B1", "allowed_in": "Raman and infrared", "gruneisen_parameter": 0.77, "slope_cm-1_per_GPa": 6.0, "kinetic_energy_and_motion": "O 91%"}, {"frequency_cm-1": 456, "symmetry": "A", "allowed_in": "Raman", "gruneisen_parameter": 0.62, "slope_cm-1_per_GPa": 5.1, "kinetic_energy_and_motion": "O 86%"}, {"frequency_cm-1": 457, "symmetry": "B1", "allowed_in": "Raman and infrared", "gruneisen_parameter": 0.36, "slope_cm-1_per_GPa": 2.9, "kinetic_energy_and_motion": "O 83%, Si 17%"}, {"frequency_cm-1": 460, "symmetry": "B3", "allowed_in": "Raman and infrared", "gruneisen_parameter": 0.36, "slope_cm-1_per_GPa": 3.0, "kinetic_energy_and_motion": "O 73%, Si 22%"}, {"frequency_cm-1": 467, "symmetry": "B2", "allowed_in": "Raman and infrared", "gruneisen_parameter": 0.49, "slope_cm-1_per_GPa": 4.1, "kinetic_energy_and_motion": "O 63%, Si 29%"}, {"frequency_cm-1": 495, "symmetry": "B2", "allowed_in": "Raman and infrared", "gruneisen_parameter": 0.34, "slope_cm-1_per_GPa": 3.0, "kinetic_energy_and_motion": "O 60%, Si 30%"}, {"frequency_cm-1": 514, "symmetry": "B3", "allowed_in": "Raman and infrared", "gruneisen_parameter": 0.41, "slope_cm-1_per_GPa": 3.8, "kinetic_energy_and_motion": "O 59%, Si 31%"}, {"frequency_cm-1": 529, "symmetry": "B1", "allowed_in": "Raman and infrared", "gruneisen_parameter": 0.14, "slope_cm-1_per_GPa": 1.3, "kinetic_energy_and_motion": "O 72%, Si 28%"}, {"frequency_cm-1": 550, "symmetry": "A", "allowed_in": "Raman", "gruneisen_parameter": 0.27, "slope_cm-1_per_GPa": 2.7, "kinetic_energy_and_motion": "O 58%, Si 42%"}, {"frequency_cm-1": 575, "symmetry": "B1", "allowed_in": "Raman and infrared", "gruneisen_parameter": 0.24, "slope_cm-1_per_GPa": 2.5, "kinetic_energy_and_motion": "Si 62%, O 38%"}, {"frequency_cm-1": 578, "symmetry": "B3", "allowed_in": "Raman and infrared", "gruneisen_parameter": 0.33, "slope_cm-1_per_GPa": 3.4, "kinetic_energy_and_motion": "Si 64%, O 32%"}, {"frequency_cm-1": 601, "symmetry": "B2", "allowed_in": "Raman and infrared", "gruneisen_parameter": 0.52, "slope_cm-1_per_GPa": 5.6, "kinetic_energy_and_motion": "Si 55%, O 40%"}, {"frequency_cm-1": 646, "symmetry": "B2", "allowed_in": "Raman and infrared", "gruneisen_parameter": 0.24, "slope_cm-1_per_GPa": 2.8, "kinetic_energy_and_motion": "Si 75%, O 25%"}, {"frequency_cm-1": 665, "symmetry": "B3", "allowed_in": "Raman and infrared", "gruneisen_parameter": 0.5, "slope_cm-1_per_GPa": 6.1, "kinetic_energy_and_motion": "Si 67%, O 32%"}, {"frequency_cm-1": 666, "symmetry": "B1", "allowed_in": "Raman and infrared", "gruneisen_parameter": 0.59, "slope_cm-1_per_GPa": 7.1, "kinetic_energy_and_motion": "Si 68%, O 32%"}, {"frequency_cm-1": 750, "symmetry": "B3", "allowed_in": "Raman and infrared", "gruneisen_parameter": 0.29, "slope_cm-1_per_GPa": 4.0, "kinetic_energy_and_motion": "Si 87%"}, {"frequency_cm-1": 758, "symmetry": "B2", "allowed_in": "Raman and infrared", "gruneisen_parameter": 0.41, "slope_cm-1_per_GPa": 5.7, "kinetic_energy_and_motion": "Si 86%; stretches Si–O"}, {"frequency_cm-1": 761, "symmetry": "A", "allowed_in": "Raman", "gruneisen_parameter": 0.46, "slope_cm-1_per_GPa": 6.4, "kinetic_energy_and_motion": "Si 83%, O 17%; stretches Si–O"}, {"frequency_cm-1": 780, "symmetry": "A", "allowed_in": "Raman", "gruneisen_parameter": 0.32, "slope_cm-1_per_GPa": 4.5, "kinetic_energy_and_motion": "Si 84%, O 16%"}, {"frequency_cm-1": 786, "symmetry": "B1", "allowed_in": "Raman and infrared", "gruneisen_parameter": 0.49, "slope_cm-1_per_GPa": 7.0, "kinetic_energy_and_motion": "Si 78%, O 22%; stretches Si–O"}, {"frequency_cm-1": 966, "symmetry": "A", "allowed_in": "Raman", "gruneisen_parameter": 0.26, "slope_cm-1_per_GPa": 4.6, "kinetic_energy_and_motion": "O 70%, Si 30%; stretches Si–O"}, {"frequency_cm-1": 986, "symmetry": "B2", "allowed_in": "Raman and infrared", "gruneisen_parameter": 0.1, "slope_cm-1_per_GPa": 1.7, "kinetic_energy_and_motion": "O 59%, Si 41%; stretches Si–O"}, {"frequency_cm-1": 986, "symmetry": "B3", "allowed_in": "Raman and infrared", "gruneisen_parameter": 0.1, "slope_cm-1_per_GPa": 1.8, "kinetic_energy_and_motion": "O 58%, Si 42%; stretches Si–O"}, {"frequency_cm-1": 987, "symmetry": "B1", "allowed_in": "Raman and infrared", "gruneisen_parameter": 0.2, "slope_cm-1_per_GPa": 3.5, "kinetic_energy_and_motion": "O 58%, Si 42%; stretches Si–O"}, {"frequency_cm-1": 1015, "symmetry": "A", "allowed_in": "Raman", "gruneisen_parameter": 0.12, "slope_cm-1_per_GPa": 2.2, "kinetic_energy_and_motion": "O 79%, Si 21%; stretches Si–O"}, {"frequency_cm-1": 1019, "symmetry": "B1", "allowed_in": "Raman and infrared", "gruneisen_parameter": 0.2, "slope_cm-1_per_GPa": 3.6, "kinetic_energy_and_motion": "O 79%, Si 21%; stretches Si–O"}, {"frequency_cm-1": 1028, "symmetry": "B2", "allowed_in": "Raman and infrared", "gruneisen_parameter": 0.07, "slope_cm-1_per_GPa": 1.3, "kinetic_energy_and_motion": "O 77%, Si 23%; stretches Si–O"}, {"frequency_cm-1": 1032, "symmetry": "B3", "allowed_in": "Raman and infrared", "gruneisen_parameter": 0.45, "slope_cm-1_per_GPa": 8.5, "kinetic_energy_and_motion": "O 67%, Si 33%; stretches Si–O"}, {"frequency_cm-1": 1039, "symmetry": "B2", "allowed_in": "Raman and infrared", "gruneisen_parameter": 0.5, "slope_cm-1_per_GPa": 9.5, "kinetic_energy_and_motion": "O 68%, Si 32%; stretches Si–O"}, {"frequency_cm-1": 1058, "symmetry": "A", "allowed_in": "Raman", "gruneisen_parameter": 0.39, "slope_cm-1_per_GPa": 7.5, "kinetic_energy_and_motion": "O 79%, Si 21%; stretches Si–O"}, {"frequency_cm-1": 1068, "symmetry": "B3", "allowed_in": "Raman and infrared", "gruneisen_parameter": 0.41, "slope_cm-1_per_GPa": 7.8, "kinetic_energy_and_motion": "O 78%, Si 22%; stretches Si–O"}, {"frequency_cm-1": 1080, "symmetry": "B1", "allowed_in": "Raman and infrared", "gruneisen_parameter": 0.39, "slope_cm-1_per_GPa": 7.6, "kinetic_energy_and_motion": "O 65%, Si 35%; stretches Si–O"}, {"frequency_cm-1": 1089, "symmetry": "B3", "allowed_in": "Raman and infrared", "gruneisen_parameter": 0.09, "slope_cm-1_per_GPa": 1.8, "kinetic_energy_and_motion": "O 78%, Si 22%; stretches Si–O"}, {"frequency_cm-1": 1095, "symmetry": "A", "allowed_in": "Raman", "gruneisen_parameter": 0.38, "slope_cm-1_per_GPa": 7.5, "kinetic_energy_and_motion": "O 64%, Si 36%; stretches Si–O"}, {"frequency_cm-1": 1119, "symmetry": "B1", "allowed_in": "Raman and infrared", "gruneisen_parameter": 0.37, "slope_cm-1_per_GPa": 7.5, "kinetic_energy_and_motion": "O 82%, Si 18%; stretches Si–O"}, {"frequency_cm-1": 1128, "symmetry": "B2", "allowed_in": "Raman and infrared", "gruneisen_parameter": 0.42, "slope_cm-1_per_GPa": 8.7, "kinetic_energy_and_motion": "O 81%, Si 19%; stretches Si–O"}, {"frequency_cm-1": 1132, "symmetry": "A", "allowed_in": "Raman", "gruneisen_parameter": 0.1, "slope_cm-1_per_GPa": 2.1, "kinetic_energy_and_motion": "O 87%; stretches Si–O"}, {"frequency_cm-1": 1145, "symmetry": "B2", "allowed_in": "Raman and infrared", "gruneisen_parameter": 0.02, "slope_cm-1_per_GPa": 0.4, "kinetic_energy_and_motion": "O 83%, Si 17%; stretches Si–O"}, {"frequency_cm-1": 1156, "symmetry": "B3", "allowed_in": "Raman and infrared", "gruneisen_parameter": 0.12, "slope_cm-1_per_GPa": 2.6, "kinetic_energy_and_motion": "O 84%, Si 16%; stretches Si–O"}, {"frequency_cm-1": 1177, "symmetry": "B1", "allowed_in": "Raman and infrared", "gruneisen_parameter": 0.02, "slope_cm-1_per_GPa": 0.5, "kinetic_energy_and_motion": "O 79%, Si 21%; stretches Si–O"}], "bulk_modulus_GPa": 55, "percent_change_of_axes_for_1_percent_of_volume": {"a": 0.37, "b": 0.16, "c": 0.47}}, "measured": ["Measured on BaFeSi4O10 (gillespite I (tetragonal), P4/ncc): bulk modulus 62 GPa (single crystal, isothermal, static compression)."], "ground_state": {"method": "r²SCAN+U", "program": "dft", "energy_above_hull_meV_per_atom": 0, "magnetic_order": "ferromagnetic", "kind_of_order_is_decided_in_this_method": false}, "notes_on_the_results": {"notes": ["Those differ slightly, which adds to the error of any difference between the runs, and can by itself fail a check.", "The lines at 43, 44, 56, 75, 87 and 90 cm⁻¹ move too unevenly on the two sides to have a single slope. Squeezing and stretching give Grüneisen parameters of 1.00 and −3.25 at 43 cm⁻¹; −0.17 and −3.93 at 44 cm⁻¹; 4.34 and −2.95 at 56 cm⁻¹; 0.14 and −2.73 at 75 cm⁻¹; 1.44 and −0.67 at 87 cm⁻¹; 1.88 and −0.26 at 90 cm⁻¹. Any other figure for such a line is the mean of the two sides', and counts as no value.", "A separate calculation of its harmonic spectrum, by frozen waves, found no imaginary mode at its own wavevectors.", "The remaining notes are on the crystal's structure and ground state.", "The magnetic order is undecided, since the lowest states are too close to rank with confidence.", "The gap depends on the order: in r²SCAN+U and on the same k-points, another state, with opposed spins and no net moment, has a gap that is 0.10 eV wider."]}, "run_times": {"this_property": ["r²SCAN+U relaxation in a fixed cell, 6 runs (32 atoms, 96 k-points, spin-polarised): from 47 s (1 step) to 2.5 min (6 steps) on 16 vCPUs (AMD EPYC), summing to 11 min.", "r²SCAN+U finite-difference Γ-point phonons with their ground state, 2 runs (32 atoms, 3×3×3 k-mesh, spin-polarised): 11 to 12 min each on 16 vCPUs (AMD EPYC).", "r²SCAN+U finite-difference Γ-point phonons with their ground state (32 atoms, 3×3×3 k-mesh, spin-polarised): 47 min on 16 vCPUs (AMD EPYC).", "Together these used 22 vCPU-hours."]}}